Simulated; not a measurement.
{"formula": "BaSO4", "space_group": "Pnma", "property": "the electronic and static permittivities, Born charges and optical vibrations at Γ", "method": {"name": "the dielectric response, starting from the crystal as relaxed in revPBE", "program": "our DFT code", "run_in": "revPBE", "as_run": ["Our DFT code calculated the response to a field and the vibrations at Γ by perturbation theory in revPBE, for the relaxed crystal."], "by_quantity": ["birefringence: revPBE, of the electrons alone, at long wavelengths; in size", "refractive index: revPBE, of the electrons alone, at long wavelengths"], "in_general": "Perturbation theory gives the electronic permittivity and, except in most magnets, the Born charges. Where it can't take the ground state's functional, another stands in. Harmonic vibrations give the ions' part. Against measurements, r²SCAN's electronic permittivity was typically 5% off (HSE06's 2%), at worst 31% high or 66% low, and the top frequency 3%. Across 120 crystals, r²SCAN's static permittivity was typically 4% off below 20, and 21% above. Our DFT code gives the electrons' response and force constants. A repeat uses VASP. Our own scripts take slopes where runs give only forces or Berry phases, impose symmetry and sum rules, find the modes, and apply Gonze and Lee's formulas."}, "notes": ["Our DFT code calculated the response to a field and the vibrations at Γ by perturbation theory in revPBE, for the relaxed crystal."], "caution": "Some of these results are doubtful; see the notes after them.", "structure": {"cell": {"a": 9.104, "b": 5.657, "c": 7.364}, "sites": [["Ba", "4c", 0.1867, 0.25, 0.156], ["S", "4c", 0.0612, 0.25, 0.6894], ["O", "4c", 0.1796, 0.25, 0.5481], ["O", "4c", 0.4115, 0.25, 0.8905], ["O", "8d", 0.0799, 0.0336, 0.8086]], "relaxed_in": "revPBE", "starting_structure": "a measured one from the Crystallography Open Database"}, "values": {"electronic_permittivity": 2.73, "static_permittivity": null, "refractive_index": 1.652, "birefringence": 0.013, "lowest_optical_vibration_at_Γ_in_cm⁻¹": 22, "highest_vibration_at_Γ_without_the_longitudinal_shift_in_cm⁻¹": 1165, "highest_vibration_at_Γ_with_the_longitudinal_shift_in_cm⁻¹": 1176}, "notes_on_the_results": {"notes": ["Electronic permittivity ε∞, with the ions held: 2.76 along a, 2.71 along b and 2.72 along c, with a mean of 2.73. Well below the gap and above the vibrations, the mean gives a refractive index of 1.652, and the birefringence is 0.013.", "Born charges in e, as means over directions: Ba +2.79, S +3.36, O1 −1.51 (principal values −2.31, −1.16 and −1.05), O2 −1.46 (principal values −2.46, −1.00 and −0.93), O3 −1.59 (principal values −2.33, −1.25 and −1.19).", "The static permittivity is too unsure to count as a result. It rests on a polar vibration so soft, at 32 cm⁻¹, that a small error in the forces would change it by more than a fifth. As calculated, the static permittivity would be 11.2 along a, 53.0 along b and 12.0 along c, with a mean of 25.4. The polar vibrations' mean frequency, weighted by what each adds and taken over inverse squares, is only roughly 37 cm⁻¹.", "Optical vibrations at Γ, without the longitudinal shift, run from 22 to 1165 cm⁻¹, and number 69. The lowest one's kinetic energy is 78% Ba and 21% O, and the highest one's 54% O and 46% S. With the field that a long polar wave brings, the highest frequency in any direction is 1176 cm⁻¹."], "on_the_method": {"caveats": ["The static permittivity is too unsure to count as a result. It rests on a polar vibration so soft, at 32 cm⁻¹, that a small error in the forces would change it by more than a fifth."]}}, "run_times": {"this_calculation": ["Our DFT code, revPBE DFPT Γ-point phonons, permittivity and Born charges with their ground state (24 atoms, 24 k-points): 3.8 min on 16 vCPUs (Intel Xeon)."]}}